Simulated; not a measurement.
{"formula": "Cr3(P2O7)2", "space_group": "P-1", "property": "altermagnetism and spin splitting", "method": {"name": "r²SCAN+U (U = 1 eV on Cr)", "program": "dft", "known_error": "Its classing of a given order agreed with a second analysis for all 137 antiferromagnets in our tests, so it is as sure as the calculated order and structure."}, "notes": ["In the calculated order, spins are parallel out to 3.62 Å, and opposed in all of the Cr2–Cr2 pairs at 4.58 Å and in none of the Cr1–Cr2 pairs at 4.97 Å. An element's sites are numbered as they come in the structure. The real crystal's pattern can be another.", "The remaining notes are on the crystal's structure and ground state.", "A crystal with this formula and space group has been made, but this one began from another, predicted structure, and needn't have the same arrangement of atoms.", "In our tests on oxides, the gap in r²SCAN with a U missed measured ones by 0.5 eV on average, and was about as often too wide as too narrow.", "r²SCAN+U can choose the wrong magnetic order, or give one to a crystal that really has none."], "caution": "The crystal's structure or ground state is in some doubt; see the notes after the results.", "structure": {"cell": {"a": 5.317, "b": 6.916, "c": 7.201, "alpha": 79.07, "beta": 79.9, "gamma": 71.39}, "sites": [["Cr", "1a", 0, 0, 0], ["Cr", "2i", 0.1901, 0.5138, 0.31], ["P", "2i", 0.2243, 0.7318, 0.6595], ["P", "2i", 0.3283, 0.3459, 0.9131], ["O", "2i", 0.0848, 0.9381, 0.7198], ["O", "2i", 0.0594, 0.6506, 0.5469], ["O", "2i", 0.2269, 0.5871, 0.8606], ["O", "2i", 0.1284, 0.2657, 0.8424], ["O", "2i", 0.3079, 0.3138, 0.1276], ["O", "2i", 0.3827, 0.7191, 0.1807], ["O", "2i", 0.5106, 0.681, 0.564]], "relaxed_in": "r²SCAN+U (U = 1 eV on Cr)", "starting_structure": "a calculated one from the Materials Project"}, "values": {"is_altermagnet": false, "largest_spin_moment_within_a_sphere_μB": 3.22}, "ground_state": {"method": "r²SCAN+U", "program": "dft", "energy_above_hull_meV_per_atom": 95, "magnetic_order": "antiferromagnetic"}, "notes_on_the_results": {"notes": ["It isn't an altermagnet, since a translation takes one spin's atoms to the other's, which makes the two spins' bands the same at every k-point. None of the orders that were searched is one.", "The remaining notes are on the crystal's structure and ground state.", "The crystal's relaxation moved far from the starting structure.", "Another structure of this formula, one from the Materials Project in space group P-1 too but with its atoms arranged differently, lies 89 meV per atom below the crystal."]}}